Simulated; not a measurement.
{"formula": "Ba2Pu3O8", "space_group": "C2/m", "property": "magnetic ground state among collinear orders", "method": {"name": "r²SCAN", "program": "dft", "known_error": "On compounds of Ce, Yb and the actinides in our tests, it told rightly whether a magnet has a net moment or is an antiferromagnet in 29 of 41, and gave moments to 30 of 43 that have no magnetic order."}, "notes": ["The moments are spins alone, and a site's is that within a sphere whose radius is about 0.4 of its atom's shortest bond.", "A label such as Pu1 counts that element's sites, in the structure's order.", "The values with spin–orbit coupling rest on a further run, with no atom moved and the spins started along c. All the others leave it out. A small change in an actinide's spin doesn't show that the coupling matters little.", "A partly filled 5f shell has several states in r²SCAN, and a calculation can end in one that is up to 0.1 eV per atom above the lowest, with another gap and another ranking of the magnetic orders.", "The moments on plutonium are the spins alone, without the orbital moment, which opposes the spin and is usually as large or larger. The real moments on plutonium, and their order, may be quite different, or they may vanish.", "r²SCAN puts the filled 5f levels of plutonium too high and the empty ones too low, so the real gap may be much wider than r²SCAN's, as it was by 1.5 to 2 eV in our tests of three dioxides."], "caution": "Some of these results are doubtful; see the notes after them.", "structure": {"cell": {"a": 12.484, "b": 7.114, "c": 5.95, "beta": 111.73}, "sites": [["Ba", "4i", 0.2872, 0, 0.8454], ["Pu", "2a", 0, 0, 0], ["Pu", "4h", 0, 0.258, 0.5], ["O", "4i", 0.0918, 0, 0.4106], ["O", "4i", 0.4007, 0, 0.5457], ["O", "8j", 0.1031, 0.2114, 0.8912]], "relaxed_in": "r²SCAN", "starting_structure": "a calculated one from the Alexandria database"}, "values": {"magnetic_order": "ferromagnetic", "kind_of_order_is_decided_in_this_method": false, "net_moment_μB_per_formula_unit": 12.0, "magnetisation_T": 0.57, "site_moments_μB": {"Pu1": 3.56, "Pu2": 3.57, "O1": -0.04, "O2": -0.03, "O3": -0.05}, "with_spin_orbit": {"sizes_of_spin_moments_μB": {"Pu": 3.38}, "net_spin_moment_μB_per_formula_unit": 11.52}, "without_it_on_the_same_k_points": {"sizes_of_spin_moments_μB": {"Pu": 3.56}, "net_spin_moment_μB_per_formula_unit": 12.0}, "list_of_orders": [{"order": "parallel spins", "energy_meV_per_magnetic_atom": 0}, {"order": "spins opposed in none of the Pu2–Pu2 pairs at 3.44 Å, none of the Pu1–Pu2 pairs at 3.50 Å and all at 6.09 Å", "energy_meV_per_magnetic_atom": 0.1}, {"order": "spins opposed in all of the Pu2–Pu2 pairs at 3.44 Å, none of the Pu1–Pu2 pairs at 3.50 Å and half at 6.09 Å", "energy_meV_per_magnetic_atom": 2.8}]}, "ground_state": {"method": "r²SCAN", "program": "dft", "energy_above_hull_meV_per_atom": 92}, "notes_on_the_results": {"notes": ["By their coarse meshes of k-points, the list's energies can be several meV off.", "The magnetic order is undecided, since the lowest states are too close to rank with confidence. One of them has opposed spins and no net moment, and the values are for another.", "This is the lowest state found from 14 collinear starts. The list's distances and energies, per Pu, are from rougher runs with fewer k-points, on the structure relaxed from parallel spins. With the full k-points, and relaxed only where that promised a gain, the best other state lies 0.2 meV per Pu higher. In the rougher runs, an opposed order at +2.8 meV per Pu has a gap in r²SCAN that is 0.15 eV wider than parallel spins'. The list leaves out further states, from +6.2 up."]}}